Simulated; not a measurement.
{"formula": "Na2Cr2USe6", "space_group": "C2/m", "property": "Bader charges", "method": {"name": "r²SCAN, with Bader's analysis of the density", "program": "our DFT code", "known_error": "In our tests on over 100 crystals, our DFT code's and VASP's mean charges of an element differed by 0.01 e in the median, and by about 0.3 e at most, in perchlorates, where our DFT code's match a calculation with all the electrons."}, "notes": ["A Bader charge is not an oxidation state: in a salt it's usually smaller, and in an alloy it also counts how the atoms share the space.", "Our own script averages the atoms' charges, and gives any maximum of the density on a bond between two like atoms of a non-metal or metalloid to those atoms.", "The values leave out spin–orbit coupling.", "The remaining notes are on the crystal's structure and ground state.", "A partly filled 5f shell has several states in r²SCAN, and a calculation can end in one that is up to 0.1 eV per atom above the lowest, with another gap and another ranking of the magnetic orders.", "The ground state's moments on uranium are the spins alone, without the orbital moments that spin–orbit coupling brings. The real moments on uranium, and their order, may be quite different, or they may vanish.", "r²SCAN puts the filled 5f levels of uranium too high and the empty ones too low, so the real gap may be much wider than r²SCAN's.", "The ground state's two gaps alone don't show whether spin–orbit coupling has inverted the bands.", "r²SCAN can choose the wrong magnetic order, or give one to a crystal that really has none."], "caution": "The crystal's structure or ground state is in some doubt; see the notes after the results.", "structure": {"cell": {"a": 6.533, "b": 11.612, "c": 7.347, "beta": 106.9}, "sites": [["Na", "4g", 0, 0.1605, 0], ["Cr", "4h", 0, 0.3332, 0.5], ["U", "2c", 0, 0, 0.5], ["Se", "4i", 0.293, 0, 0.2869], ["Se", "8j", 0.2456, 0.1816, 0.7105]], "relaxed_in": "r²SCAN", "starting_structure": "a calculated one from the Alexandria database"}, "values": {"mean_charges_e": {"Na": 0.86, "Cr": 1.26, "U": 1.97, "Se": -1.04}, "mean_basin_volumes_Å3": {"Na": 9.8, "Cr": 11.1, "U": 20.3, "Se": 33.9}}, "ground_state": {"method": "r²SCAN", "program": "our DFT code", "energy_above_hull_meV_per_atom": 8, "magnetic_order": "ferromagnetic", "kind_of_order_is_decided_in_this_method": false}, "notes_on_the_results": {"notes": ["The remaining notes are on the crystal's structure and ground state.", "The magnetic order is undecided, since the lowest states are too close to rank with confidence."]}, "run_times": {"this_property": ["Our DFT code, r²SCAN single point with Bader charges (11 atoms, 160 k-points, spin-polarised): 1.7 min on 16 vCPUs (Intel Xeon)."]}}